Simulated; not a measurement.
{"formula": "LiMnAs", "space_group": "P4/nmm", "property": "Bader charges", "method": {"name": "r²SCAN, with Bader's analysis of the density", "program": "our DFT code", "known_error": "In our tests on over 100 crystals, our DFT code's and VASP's mean charges of an element differed by 0.01 e in the median, and by about 0.3 e at most, in perchlorates, where our DFT code's match a calculation with all the electrons."}, "notes": ["A Bader charge is not an oxidation state: in a salt it's usually smaller, and in an alloy it also counts how the atoms share the space.", "Our own script averages the atoms' charges, and gives any maximum of the density on a bond between two like atoms of a non-metal or metalloid to those atoms.", "The remaining notes are on the crystal's structure and ground state.", "r²SCAN can choose the wrong magnetic order, or give one to a crystal that really has none."], "caution": "The crystal's structure or ground state is in some doubt; see the notes after the results.", "structure": {"origin_choice": 2, "cell": {"a": 4.218, "c": 6.122}, "sites": [["Li", "2a", 0.75, 0.25, 0], ["Mn", "2b", 0.75, 0.25, 0.5], ["As", "2c", 0.25, 0.25, 0.2617]], "relaxed_in": "r²SCAN", "starting_structure": "a measured one from the Crystallography Open Database"}, "values": {"mean_charges_e": {"Li": 0.87, "Mn": 0.84, "As": -1.71}, "mean_basin_volumes_Å3": {"Li": 3.8, "Mn": 14.7, "As": 36.0}}, "ground_state": {"method": "r²SCAN", "program": "our DFT code", "energy_above_hull_meV_per_atom": 0, "magnetic_order": "antiferromagnetic"}, "notes_on_the_results": {"notes": ["The remaining notes are on the crystal's structure and ground state.", "Without a U, the gap in r²SCAN of a compound with moments on an open d shell can be several times too narrow."]}, "run_times": {"this_property": ["Our DFT code, r²SCAN single point with Bader charges (12 atoms, 243 k-points, spin-polarised): 20 s on 4 vCPUs (AMD EPYC)."]}}